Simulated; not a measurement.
{"material": "amorphous W₅₁Y₂₀Zr₁₇Al₁₂", "nominal_atomic_percent": {"Al": 12.0, "W": 51.0, "Y": 20.0, "Zr": 17.0}, "how_its_cells_were_made": "The learned potential PET-MAD-S 1.6 cooled 6 melts of about 100 atoms (starting temperature 3000 to 3300 K) at 33 to 36 K/ps, with its pressure corrected to DFT's, to 45% of their starting temperature, and then to 300 K in a few ps. VASP, in r²SCAN at one k-point, without spin, then relaxed each glass's atoms and volume at 0 K. So fast a quench leaves more disorder than a real glass has, and the composition may really crystallise or unmix.", "cell": "Number 2 of 6. One cell's values scatter about the glass's.", "atoms_in_the_cell": {"Al": 12, "W": 51, "Y": 20, "Zr": 17}, "structure": {"method": "A learned potential's quench, relaxed in r²SCAN by VASP.", "cubic_cell_side_angstrom": 12.653, "positions_angstrom": {"Al": [[1.43, 1.43, 5.98], [9.07, 9.39, 8.07], [4.26, 2.16, 9.15], [3.51, 9.38, 11.25], [6.73, 4.37, 6.14], [9.86, 1.75, 8.43], [3.21, 2.22, 4.28], [11.09, 9.9, 5.25], [11.87, 8.1, 1.32], [9.12, 9.47, 2.16], [1.82, 6.08, 8.1], [1.9, 2.92, 10.97]], "W": [[7.15, 4.36, 3.32], [7.97, 4.15, 0.91], [11.63, 3.49, 9.18], [7.74, 8.57, 10.28], [0.0, 7.88, 8.83], [8.12, 6.91, 2.3], [1.62, 12.63, 3.69], [6.36, 3.72, 8.92], [2.89, 9.87, 2.78], [6.0, 4.31, 11.82], [3.82, 10.82, 9.0], [9.49, 8.41, 12.44], [2.7, 5.08, 2.31], [1.44, 7.71, 2.84], [12.24, 0.36, 2.17], [11.93, 5.53, 7.64], [12.25, 0.43, 7.69], [1.04, 6.4, 0.38], [6.33, 6.82, 4.45], [10.46, 9.67, 10.36], [5.96, 10.14, 10.88], [5.68, 9.07, 2.84], [1.53, 9.11, 0.4], [12.1, 8.06, 11.41], [4.9, 3.5, 1.89], [12.57, 5.54, 2.69], [5.44, 12.58, 10.05], [11.19, 5.09, 5.09], [7.27, 11.25, 2.9], [7.55, 7.37, 7.29], [12.0, 12.53, 5.13], [5.82, 2.18, 4.68], [4.66, 4.57, 4.27], [10.31, 7.43, 6.65], [2.61, 8.57, 8.42], [6.72, 8.61, 0.54], [5.61, 6.06, 1.63], [5.18, 8.33, 9.15], [6.8, 1.93, 11.03], [9.92, 4.67, 2.78], [6.96, 6.02, 9.49], [3.66, 7.65, 0.95], [7.81, 6.33, 12.09], [8.7, 5.91, 5.03], [3.83, 7.14, 3.68], [5.21, 7.1, 11.49], [3.28, 5.0, 12.48], [6.73, 12.43, 5.04], [4.32, 3.22, 6.67], [2.23, 7.31, 10.7], [10.05, 11.86, 3.33]], "Y": [[9.09, 3.64, 10.81], [10.04, 1.77, 1.0], [4.56, 6.3, 6.88], [9.41, 12.12, 6.5], [8.11, 11.37, 0.04], [11.99, 0.89, 10.77], [2.28, 2.07, 1.57], [9.04, 2.26, 4.6], [4.71, 9.46, 5.6], [8.72, 12.03, 9.82], [0.72, 7.79, 5.75], [11.33, 10.89, 0.27], [6.9, 1.38, 1.85], [7.0, 1.46, 7.6], [1.72, 10.92, 6.32], [1.77, 12.06, 0.25], [4.78, 11.13, 0.59], [1.7, 4.72, 5.26], [8.12, 9.25, 5.0], [4.17, 0.26, 6.66]], "Zr": [[9.12, 4.6, 7.62], [11.6, 2.73, 6.5], [11.79, 10.39, 7.92], [6.48, 10.69, 7.94], [0.36, 5.37, 10.47], [9.94, 6.82, 9.68], [0.12, 3.72, 0.5], [3.95, 5.06, 9.77], [4.33, 1.85, 12.01], [0.1, 10.34, 2.99], [1.59, 3.22, 8.16], [4.51, 12.34, 3.38], [0.94, 10.3, 10.3], [10.67, 7.54, 3.67], [2.1, 0.31, 9.21], [10.61, 5.79, 0.24], [12.35, 2.65, 3.59]]}}, "density": {"method": "The volume that VASP's r²SCAN gave after the learned potential's quench.", "known_error": "Against 31 measured amorphous metals it was 3% high on average, and its root-mean-square error in a change was 9%.", "g_per_cm3": 10.7}, "resistivity": {"method": "Calculated by the Kubo–Greenwood formula, in r²SCAN without spin, by our plane-wave PAW DFT code, at 500 eV on a shifted 3×3×3 mesh. The formula's delta function is broadened to a half-width of 0.1 eV at 1/e of its height. The conductivity is averaged over the axes. The structure is VASP's relaxed one, with no thermal motion, so the temperature enters only by the Fermi function. Spin–orbit coupling, localisation beyond the cell, and a real sample's impurities, voids and surfaces are left out.", "known_error": "It narrowly missed our bar on 93 measured amorphous metals with under 40% of Mn, Fe and Co. It was about 10% low on average, and the root-mean-square error of the logarithm was 26% (32% among films), against 53% for one constant. By a split made afterwards, the 71 that are based on transition metals give 21% against 28%, with 83% of clearly different pairs in the right order, where our bar is 85%. All ten that measure over 300 µΩ cm came out at 0.4 to 0.7 of that. Only one of the 93 held nitrogen, and none was a boride or phosphide of an early transition metal.", "at_300_k_microohm_cm": 183.0, "at_other_broadenings_microohm_cm": {"0.05 eV": 198.0, "0.2 eV": 180.0, "0.4 eV": 172.0}, "notes_on_the_results": {"cautions": ["Among the checked alloys that were calculated at 100 to 200 µΩ cm, one constant did as well as this method (22%), so a small difference from another such alloy may not be real."]}}, "density_of_states": {"method": "Our sums over the same levels, in r²SCAN without spin, by our plane-wave PAW DFT code, each broadened by exp(−x²/s²) with s = 0.15 eV, and counting both spins.", "known_error": "It wasn't checked against measurements. A measured Sommerfeld coefficient is larger than the bare one, by the electrons' coupling to vibrations and spins.", "at_the_fermi_level_per_ev_and_atom": 0.79}, "run_times": ["r²SCAN ground state and Kubo–Greenwood sums in our DFT code (100 atoms): 318 s on 16 vCPUs (AMD EPYC)."]}